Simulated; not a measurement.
{"formula": "NaP5", "space_group": "Pnma", "property": "electronic permittivity and Born charges", "method": {"name": "HSE06 perturbation theory, with the ions held, on the structure from r²SCAN", "program": "dft", "known_error": "In our tests of HSE06 on 19 crystals without moments, the electronic permittivity was typically 2% from the measured one, and at worst 35% too low."}, "notes": ["The indices and the reflectance, at normal incidence, hold well below the gap and above the vibrations, and the polarisability is by Clausius and Mossotti's relation. A single permittivity is a mean over directions, and the single index and the reflectance follow from the mean electronic permittivity. The principal indices are listed lowest first, and the birefringence is their spread.", "Tensors have x along a and y in the plane of a and b, and a Born tensor is that of the atom at its site's listed position, with a row for each direction of the field. An element's sites are numbered in the structure's order.", "The structure's stability wasn't tested in HSE06.", "The remaining notes are on the crystal's structure and ground state.", "The measured crystal that matches it was made under high pressure, and may be only metastable at normal pressure.", "The gap in r²SCAN is typically 20 to 30% too narrow, by our tests."], "caution": "Some of these results are doubtful; see the notes after them.", "structure": {"cell": {"a": 10.988, "b": 6.54, "c": 7.042}, "sites": [["Na", "4c", 0.0745, 0.25, 0.0948], ["P", "4c", 0.1898, 0.25, 0.479], ["P", "4c", 0.3136, 0.25, 0.9336], ["P", "4c", 0.36, 0.25, 0.6329], ["P", "8d", 0.0827, 0.513, 0.5919]], "relaxed_in": "r²SCAN", "starting_structure": "a measured one from the Crystallography Open Database"}, "values": {"electronic_permittivity": 8.07, "refractive_index": 2.84, "principal_refractive_indices": [2.622, 2.918, 2.972], "birefringence": 0.35, "reflectance_below_the_gap": 0.23, "electronic_polarisability_Å3_per_formula_unit": 21.2, "electronic_permittivity_tensor": [[8.52, 0, 0], [0, 8.83, 0], [0, 0, 6.87]], "born_charges_e": [{"site": "Na", "mean": 1.32, "tensor": [[1.36, 0, 0.02], [0, 1.2, 0], [0.06, 0, 1.41]]}, {"site": "P1", "mean": 0.26, "tensor": [[0.62, 0, -0.04], [0, 0.27, 0], [0.71, 0, -0.1]]}, {"site": "P2", "mean": 0.23, "tensor": [[-0.43, 0, 0.67], [0, 0.38, 0], [0.01, 0, 0.75]]}, {"site": "P3", "mean": -1.17, "tensor": [[-1.06, 0, -0.61], [0, -1.17, 0], [-0.12, 0, -1.27]]}, {"site": "P4", "mean": -0.33, "tensor": [[-0.25, 0.07, 0.42], [0.1, -0.34, -0.21], [-0.12, 0.09, -0.39]]}]}, "ground_state": {"method": "r²SCAN", "program": "dft", "energy_above_hull_meV_per_atom": 10, "magnetic_order": "none"}, "notes_on_the_results": {"notes": ["Those differ slightly, which adds to the error of any difference between the runs, and can by itself fail a check.", "The field's first k-mesh was too coarse, so HSE06's response is from a finer one."]}, "run_times": {"this_property": ["HSE06 single point (24 atoms, 8 k-points): 14 s on 16 vCPUs (Intel Xeon).", "HSE06 DFPT permittivity and Born charges with their ground state (24 atoms, 8 k-points): 15 min on 32 vCPUs (Intel Xeon).", "r²SCAN DFPT permittivity and Born charges with their ground state (24 atoms, 8 k-points): 42 s on 16 vCPUs (AMD EPYC).", "r²SCAN DFPT permittivity and Born charges with their ground state (24 atoms, 36 k-points, 168-point k-mesh for the density and further k-points of its own for the field's response): 92 s on 16 vCPUs (AMD EPYC).", "HSE06 DFPT permittivity and Born charges with their ground state (24 atoms, 54 k-points, further k-points of its own for the field's response): 6.3 min on 32 vCPUs (Intel Xeon).", "Together these used 12 vCPU-hours."]}}